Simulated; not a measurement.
{"formula": "Sr2Cu3Al6", "space_group": "P-62m", "property": "plasma frequency and Fermi velocity", "method": {"name": "r²SCAN", "program": "The DFT code and BoltzTraP2 26.3.1", "known_error": "In our tests on 28 metals, its plasma frequencies missed the measured ones by 13% in the median and were mostly too high, most of all in the magnets Fe and FeSn, at 1.7 and 2.6 times the measured."}, "notes": ["BoltzTraP2 interpolated the bands from 108 irreducible k-points. The sums over the Fermi surface are at 300 K, without spin–orbit coupling. The plasma frequency is Drude's, unscreened. All electrons are taken to have one mean free path λ, which isn't calculated. Correlations that make electrons heavier are left out."], "structure": {"cell": {"a": 7.825, "c": 4.122}, "sites": [["Sr", "2c", "1/3", "2/3", 0], ["Cu", "3g", 0.3623, 0, 0.5], ["Al", "3f", 0.1952, 0, 0], ["Al", "3g", 0.7048, 0, 0.5]], "relaxed_in": "r²SCAN", "starting_structure": "a calculated one from the Alexandria database"}, "values": {"plasma_frequency_eV": 3.84, "rms_fermi_velocity_1e5_m_per_s": 5.69, "resistivity_times_mean_free_path_1e-16_ohm_m2": 20.5, "lowest_plasma_frequency_eV": 3.03, "highest_plasma_frequency_eV": 5.08, "resistivity_times_mean_free_path_along_best_axis_1e-16_ohm_m2": 11.6, "resistivity_times_mean_free_path_along_worst_axis_1e-16_ohm_m2": 33.2}, "ground_state": {"method": "r²SCAN", "program": "dft", "energy_above_hull_meV_per_atom": 94, "magnetic_order": "none"}, "notes_on_the_results": {"notes": ["The plasma frequency is 3.03 eV in the ab plane and 5.08 along c, with a root mean square of 3.84. On their own k-mesh, these sums have 0.35 states per eV and atom at the Fermi level.", "The resistivity times λ is 33.2 × 10⁻¹⁶ Ω m² in the ab plane and 11.6 along c, with a harmonic mean of 20.5."]}, "run_times": {"this_property": ["r²SCAN single point with band energies (11 atoms, 250 k-points, bands at 42 k-points): 19 s on 4 vCPUs (AMD EPYC).", "r²SCAN single point with band energies, 2 runs (11 atoms, 250 k-points): 15 s (bands at 108 k-points) and 25 s (bands at 320 k-points) on 16 vCPUs (Intel Xeon).", "BoltzTraP2, band interpolation and Boltzmann transport, 2 runs (11 atoms, 8 bands): 7 s (42 irreducible k-points) and 14 s (108 irreducible k-points) on 4 vCPUs.", "Together these used 13 vCPU-minutes."]}}